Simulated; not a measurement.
{"formula": "FeRh2Cu", "space_group": "Fm-3m", "property": "Bader charges", "method": {"name": "r²SCAN, with Bader's analysis of the density", "program": "our DFT code", "known_error": "In our tests on over 100 crystals, our DFT code's and VASP's mean charges of an element differed by 0.01 e in the median, and by about 0.3 e at most, in perchlorates, where our DFT code's match a calculation with all the electrons."}, "notes": ["A Bader charge is not an oxidation state: in a salt it's usually smaller, and in an alloy it also counts how the atoms share the space.", "Our own script averages the atoms' charges, and gives any maximum of the density on a bond between two like atoms of a non-metal or metalloid to those atoms.", "Electrons between the atoms, as in an electride, count as an atom's unless the density has a maximum there.", "The remaining notes are on the crystal's structure and ground state.", "r²SCAN puts the magnetic metals Cr, Fe and Co too low in energy beside many of their compounds, so one that has been made can seem unstable, most of all where that element is among its competing phases.", "r²SCAN can give a metal moments that are too large, or that the real one lacks, and can choose the wrong order."], "caution": "The crystal's structure or ground state is in some doubt; see the notes after the results.", "values": {"mean_charges_e": {"Fe": 0.73, "Rh": -0.45, "Cu": 0.16}, "mean_basin_volumes_Å3": {"Fe": 10.0, "Rh": 15.7, "Cu": 10.5}}, "structure": {"cell": {"a": 5.921}, "sites": [["Fe", "4a", 0, 0, 0], ["Rh", "8c", 0.25, 0.25, 0.25], ["Cu", "4b", 0.5, 0.5, 0.5]], "relaxed_in": "r²SCAN", "starting_structure": "a calculated one from the Alexandria database"}, "ground_state": {"method": "r²SCAN", "program": "our DFT code", "energy_above_hull_meV_per_atom": 53, "magnetic_order": "antiferromagnetic"}, "notes_on_the_results": {"notes": ["The remaining notes are on the crystal's structure and ground state.", "In its magnetic order, a distortion shifts atoms by up to 0.03 Å, which is averaged out in the structure that is given.", "The ground state leaves out spin–orbit coupling, which is strong on Rh, and can change or remove the moments, and with them the order and any gap."]}, "run_times": {"this_property": ["Our DFT code, r²SCAN single point with Bader charges (16 atoms, 1,024 k-points, spin-polarised): 56 s on 16 vCPUs (AMD EPYC)."]}}